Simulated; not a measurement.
{"formula": "Ba3Mn2ScO9", "space_group": "P-3m1", "property": "band gap", "method": {"name": "HSE06, without phonons or spin–orbit coupling", "program": "dft", "known_error": "In our tests HSE06 and r²SCAN disagreed on which magnets are half-metals, as on Co₂MnSi and Co₂FeSi, and we have no test of one spin's gap against measurement."}, "notes": ["HSE06 exaggerates a metal's splitting of the spins, and can make a half-metal of one that really has no such gap, or no moments.", "The calculation keeps the crystal's symmetry, so it could miss a gap that needs orbitals or charges to order, or atoms to pair.", "The remaining notes are on the crystal's structure and ground state.", "r²SCAN+U can choose the wrong magnetic order, or give one to a crystal that really has none."], "caution": "The crystal's structure or ground state is in some doubt; see the notes after the results.", "structure": {"cell": {"a": 5.645, "c": 6.934}, "sites": [["Ba", "1a", 0, 0, 0], ["Ba", "2d", "1/3", "2/3", 0.3287], ["Mn", "2d", "1/3", "2/3", 0.8301], ["Sc", "1b", 0, 0, 0.5], ["O", "3e", 0.5, 0, 0], ["O", "6i", 0.1752, 0.8248, 0.6777]], "relaxed_in": "r²SCAN+U (U = 1.7 eV on Mn)", "starting_structure": "a calculated one from the Alexandria database"}, "values": {"band_gap_eV": 0.0, "gap_of_one_spin_eV": 2.75, "sizes_of_the_largest_moments_within_atomic_spheres_μB": {"Mn": 2.56, "O": 0.26}}, "ground_state": {"method": "r²SCAN+U", "program": "dft", "energy_above_hull_meV_per_atom": 63, "band_gap_eV": 0.0, "magnetic_order": "ferromagnetic", "kind_of_order_is_decided_in_this_method": false}, "notes_on_the_results": {"notes": ["It is a half-metal in HSE06: the majority spin has a gap of 2.75 eV, with the Fermi level about 0.5 eV above the gap's lower edge.", "In r²SCAN+U it is a half-metal too.", "The remaining notes are on the crystal's structure and ground state.", "Another structure of this formula, one built by analogy with a form of Ba₃ErMn₂O₉, in space group P6_3/mmc, lies 58 meV per atom below the crystal.", "The magnetic order is undecided, since the lowest states are too close to rank with confidence.", "The ground state's Fermi level lies about 0.3 eV below a gap of about 1.2 eV, with 1 hole between them for every 15 atoms.", "The crystal comes out as a metal with its U, which suits insulators: a U favours moments, and an order of charges or orbitals that would open a gap can be missed."]}, "run_times": {"this_property": ["HSE06 single point with band energies, 2 runs (15 atoms, 100 k-points, bands at 8 k-points, spin-polarised): 2.1 to 3.4 min each on 16 vCPUs (Intel Xeon).", "PBEsol+U single point, 6 runs (15 atoms, 18 k-points, spin-polarised): 10 to 30 s each on 4 vCPUs (Intel Xeon), summing to 1.9 min.", "PBEsol+U search for the lowest filling of the orbitals (15 atoms, 18 k-points, spin-polarised, light settings): 25 s on 4 vCPUs (Intel Xeon).", "Together these used 98 vCPU-minutes."]}}